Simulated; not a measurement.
{"material": "amorphous Ge₄₃Sb₂₃Te₃₄", "family": "infrared chalcogenide glasses", "design": {"base": "Ge", "second": "Te", "second_percent": 34, "third": "Sb", "third_percent": 23, "fourth": null, "fourth_percent": 0}, "nominal_atomic_percent": {"Ge": 43.0, "Sb": 23.0, "Te": 34.0}, "method": "One cell of this glass, which learned potentials quenched from the melt and DFT then relaxed. One cell's values scatter about the glass's. The melts were cooled under a load, which was chosen to bring six trial glasses near their measured densities. So fast a quench leaves more disorder than a real glass has, and the composition may really crystallise or unmix. VASP then calculated the cells in r²SCAN+rVV10 at one k-point, without spin. A cell counts as relaxed if no force is over 0.15 eV/Å. A learned potential proposes how the ions follow a strain or a field, and directions in which it slides are pinned. That can leave one cell's modulus a fifth too high. The moduli are Voigt's averages, an upper bound. Neighbours are counted within 0.4 Å of the sum of their covalent radii but not across four-membered rings, and their means are over the atoms. The mean bond length averages each kind of bond's median. The formation energy is from the elements' crystals and molecules, whose runs had their own cutoff and k-meshes, with no correction. The electrons' responses are plain r²SCAN's. The spectrum is of independent electrons on a finer mesh, with the empty bands raised by HSE06's shift. Tauc's line is fitted where α is 100,000 to 400,000 per cm. The index is at 1550 nm, from that spectrum alone. The index leaves out the defects' absorption, below the Tauc gap or under 0.25 eV in r²SCAN. A nearly gapless cell's index can be a fifth from the others'.", "check_against_measurements": {"summary": "Against measurements on chalcogenide films and glasses, this method's mean error, and its root-mean-square error in a change, were: density 3% low and 4% (32 cases, and 1 with no value); Young's modulus 14% low and 20% (32 cases); index 7% high and 11% (18 cases); dielectric constant κ 4% high and 24% (8 cases, and 2 with no value); Tauc gap 22% low and 29% (27 cases). Over amorphous materials of all sorts, they were 1% high and 2% for 50 bond lengths, and 1% high and 13% for 53 coordination numbers. Between like materials the Tauc gap did no better than predicting no change. There were too few cases to judge dielectric constant κ. No formation energy or thermal conductivity was compared.", "properties": {"density": {"bar": "met", "least_change_taken_as_resolved": "10%"}, "Young's modulus": {"bar": "missed, with an error in a change of 20%, against a bar of 13% and 44% for predicting no change", "least_change_taken_as_resolved": "22%"}, "refractive index": {"bar": "missed, with an error in a change of 11%, against a bar of 3.5% and 22% for predicting no change", "least_change_taken_as_resolved": "13%"}, "mean bond length": {"bar": "missed, with an error in a change of 2.7% among films, against a bar of 2% and 22% for predicting no change", "least_change_taken_as_resolved": "4%"}, "mean coordination number": {"bar": "missed, with an error in a change of 13% (15% among films), against a bar of 10% and 69% for predicting no change", "least_change_taken_as_resolved": "17%"}}, "failed": {"Tauc gap, between like materials": "an error in a change of 29%, against a bar of 9% and 24% for predicting no change"}}, "atoms_in_the_cell": {"Ge": 42, "Sb": 22, "Te": 33}, "density_g_per_cm3": 5.71, "youngs_modulus_gpa": 36.39, "mean_coordination": 3.237, "mean_bond_length_angstrom": 2.686, "formation_energy_ev_per_atom": 0.083, "refractive_index": 5.414, "tauc_gap_ev": 0.277, "bulk_modulus_gpa": 25.494, "shear_modulus_gpa": 14.416, "hse06_gap_between_levels_at_gamma_ev": 0.553, "failures": ["It gave no response to a field. Its gap in r²SCAN is under 0.25 eV, which is too narrow for a finite field."], "structure_from_the_learned_potential": {"cubic_cell_side_angstrom": 14.314, "positions_angstrom": {"Ge": [[4.76, 7.737, 11.812], [11.235, 13.316, 2.81], [3.761, 10.171, 5.669], [0.025, 7.257, 3.973], [8.434, 14.169, 11.687], [10.399, 0.796, 8.244], [1.883, 0.499, 7.721], [12.069, 6.779, 3.036], [5.35, 6.305, 1.173], [11.076, 9.096, 2.646], [2.529, 5.102, 13.683], [0.833, 0.376, 3.406], [2.502, 0.259, 5.23], [12.789, 12.862, 6.258], [0.096, 10.968, 3.23], [7.509, 14.262, 3.576], [2.016, 8.659, 0.114], [10.602, 6.372, 13.832], [10.359, 3.099, 2.184], [10.102, 11.282, 3.678], [3.475, 11.918, 12.464], [11.137, 6.678, 6.049], [12.256, 2.591, 5.351], [9.006, 4.955, 9.812], [12.059, 9.038, 6.26], [0.984, 9.801, 11.137], [5.488, 1.038, 2.524], [2.018, 7.711, 2.52], [7.975, 6.574, 2.682], [14.203, 9.381, 5.087], [7.418, 6.99, 6.674], [14.256, 11.854, 10.084], [9.36, 13.892, 6.345], [12.716, 4.815, 6.555], [4.69, 2.29, 9.369], [8.619, 2.621, 0.531], [6.61, 2.99, 7.65], [1.43, 10.904, 13.355], [4.176, 0.327, 0.509], [2.992, 14.035, 11.308], [13.399, 13.079, 3.87], [1.912, 13.889, 1.297]], "Sb": [[1.569, 9.44, 7.135], [12.957, 5.938, 0.692], [12.921, 0.998, 7.44], [10.06, 5.237, 3.896], [2.52, 11.382, 2.113], [0.734, 12.145, 7.559], [11.073, 10.203, 12.371], [8.133, 10.46, 12.542], [0.916, 6.94, 12.481], [10.479, 11.314, 6.356], [5.359, 7.872, 8.081], [8.923, 4.427, 12.883], [1.094, 3.728, 9.894], [4.094, 6.343, 5.846], [0.329, 14.274, 11.226], [8.33, 14.262, 0.107], [4.115, 1.851, 12.504], [11.673, 11.231, 9.711], [4.407, 8.35, 3.776], [14.305, 13.099, 13.91], [10.075, 1.095, 4.014], [12.644, 3.055, 0.81]], "Te": [[6.812, 0.1, 6.157], [4.045, 2.195, 4.394], [7.384, 12.157, 10.428], [5.104, 5.11, 13.023], [7.952, 8.472, 4.59], [9.573, 7.135, 8.165], [9.237, 8.315, 0.898], [2.383, 6.233, 10.127], [12.728, 4.391, 9.114], [1.548, 2.693, 13.437], [4.689, 8.771, 0.034], [11.339, 7.515, 11.584], [0.015, 2.823, 3.671], [11.073, 13.609, 0.214], [13.075, 9.962, 1.184], [2.703, 3.303, 7.573], [12.962, 8.746, 8.697], [7.254, 2.017, 11.007], [3.61, 10.206, 10.489], [5.876, 10.515, 7.082], [7.418, 8.068, 11.274], [2.858, 5.271, 2.022], [4.174, 13.893, 8.928], [9.37, 3.189, 7.701], [11.456, 3.322, 12.453], [5.375, 12.399, 14.199], [3.963, 12.505, 4.345], [6.586, 4.781, 5.461], [10.895, 14.269, 10.705], [7.597, 11.657, 3.016], [6.528, 3.332, 1.893], [0.782, 5.763, 5.961], [6.314, 5.084, 9.475]]}}, "structure_relaxed_by_dft": {"cubic_cell_side_angstrom": 14.245, "positions_angstrom": {"Ge": [[4.693, 7.611, 11.699], [11.159, 13.385, 2.973], [3.811, 10.081, 5.707], [14.236, 7.282, 3.984], [8.355, 14.119, 11.727], [10.317, 0.818, 8.445], [1.903, 0.492, 7.742], [12.006, 6.732, 3.005], [5.252, 6.36, 1.288], [11.017, 9.083, 2.632], [2.496, 5.211, 13.565], [0.852, 0.407, 3.418], [2.488, 0.237, 5.258], [12.818, 12.759, 6.349], [0.168, 10.969, 3.233], [7.666, 14.213, 3.312], [1.895, 8.584, 0.146], [10.534, 6.308, 13.787], [10.381, 3.079, 2.057], [10.083, 11.255, 3.76], [3.495, 11.852, 12.395], [10.854, 6.804, 5.871], [12.397, 2.56, 5.417], [8.756, 4.979, 9.667], [12.077, 9.03, 6.305], [1.009, 9.756, 11.178], [5.494, 1.01, 2.58], [1.985, 7.639, 2.536], [7.939, 6.459, 2.451], [14.207, 9.408, 5.103], [7.278, 6.882, 6.539], [14.149, 11.737, 10.075], [9.578, 13.903, 6.353], [12.478, 4.893, 6.442], [4.913, 2.409, 9.138], [8.567, 2.624, 0.486], [6.635, 2.472, 7.15], [1.446, 10.906, 13.373], [4.191, 0.31, 0.553], [3.1, 13.972, 11.207], [13.355, 13.043, 3.936], [1.922, 13.843, 1.298]], "Sb": [[1.652, 9.284, 7.159], [12.955, 5.872, 0.666], [12.89, 0.979, 7.59], [9.995, 5.115, 3.794], [2.591, 11.344, 2.085], [0.865, 11.999, 7.594], [11.003, 10.145, 12.393], [8.053, 10.426, 12.527], [0.695, 7.083, 12.269], [10.469, 11.236, 6.439], [5.093, 7.568, 7.917], [8.84, 4.402, 12.743], [0.857, 3.63, 9.872], [4.001, 6.119, 5.483], [0.443, 14.221, 11.03], [8.245, 14.226, 0.245], [4.165, 1.814, 12.536], [11.54, 11.15, 9.738], [4.435, 8.361, 3.686], [0.027, 13.144, 13.792], [10.249, 1.426, 4.162], [12.63, 2.98, 0.67]], "Te": [[6.967, 14.194, 6.094], [4.084, 2.184, 4.5], [7.299, 12.153, 10.416], [5.201, 5.172, 13.034], [7.71, 8.354, 4.4], [9.36, 7.234, 8.119], [9.202, 8.334, 0.837], [2.243, 6.085, 10.042], [12.47, 4.497, 9.011], [1.585, 2.719, 13.387], [4.573, 8.73, 14.225], [11.263, 7.467, 11.518], [0.07, 2.879, 3.594], [11.03, 13.697, 0.351], [13.052, 9.97, 1.195], [2.526, 3.245, 7.583], [12.91, 8.666, 8.744], [7.232, 2.044, 10.956], [3.54, 10.2, 10.351], [5.966, 10.285, 7.116], [7.352, 8.084, 11.174], [2.774, 5.165, 2.019], [4.24, 13.769, 8.826], [9.226, 3.155, 7.613], [11.445, 3.423, 12.256], [5.37, 12.265, 14.219], [3.991, 12.449, 4.396], [6.653, 4.581, 5.34], [10.925, 14.118, 10.972], [7.579, 11.555, 3.019], [6.392, 3.325, 1.766], [0.684, 5.825, 6.034], [6.048, 5.055, 9.429]]}}, "run_times": ["melt and quench on a learned NEP in LAMMPS, and an anneal on PET-MAD-S 1.6, 6 runs (97 to 103 atoms): 723 to 1,480 s each on 4 vCPUs (AMD EPYC, Intel Xeon).", "r²SCAN+rVV10 relaxation in VASP, 6 runs (97 to 103 atoms): 482 to 1,151 s each on 16 vCPUs (AMD EPYC, Intel Xeon).", "a step, with no result, 4 runs: 81 to 241 s each on 16 vCPUs (AMD EPYC, Intel Xeon).", "r²SCAN+rVV10 elastic constants in VASP, 6 runs (97 to 103 atoms): 802 to 1,581 s each on 16 vCPUs (AMD EPYC).", "HSE06 levels in VASP, 4 runs (97 to 103 atoms): 167 to 234 s each on 16 vCPUs (AMD EPYC, Intel Xeon).", "r²SCAN optical spectrum in VASP, 4 runs (97 to 103 atoms): 356 to 503 s each on 16 vCPUs (AMD EPYC, Intel Xeon)."]}